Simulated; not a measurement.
{"property": "core-level binding energies and their shifts (XPS)", "surface": "amorphous SiO₂ with 2.1 OSiMe₃ and 2.1 OH per nm²", "species": "HCOOH (formic acid), after a reaction on the surface. It has become C2H5O2 (with CH3 from the slab, bonded to the surface's Si). Within the slab 1 Si–C bond opened.", "structure_from": "r²SCAN+rVV10 in our DFT code relaxed it, after a search with a learned potential. That search was for the whole adsorbate and met this product on the way, so other products may lie lower, and the barrier to it wasn't calculated. In that functional it lies at -1.32 eV from the clean slab and the free adsorbate.", "series": ["Core levels of the products of the adsorption of the carboxylic acids, RCOOH, on amorphous SiO₂ with 2.1 OSiMe₃ and 2.1 OH per nm², changing the group R", "Core levels of the products of the adsorption of HCOOH on amorphous SiO₂, changing how the surface is ended"], "slab": "The slab was cut from a glass that the learned potential PET-MAD-S 1.6 quenched from the melt, and that r²SCAN+rVV10 relaxed to zero stress. Its lower part is held, and the cut bonds there are capped with H or OH. That potential chose which silanols to condense, and annealed the top, and r²SCAN+rVV10 then chose among several forms. SiMe₃ took the place of H in half of the silanols. Here its cell has 62 O, 32 Si, 38 H and 10 C in all, on 1.45 nm², which makes 0.69 of the added species per nm². This is one patch of 1.5 nm² of one glass, whose sites differ from each other and from other patches'. It has strained small rings, and hollows about 5 Å deep. The clean face is metastable, as a rearranged form of a slab of 137 atoms lies about 0.1 eV lower in r²SCAN+rVV10.", "definition": "A binding energy is the energy that takes one electron out of that atom's core shell, with the other electrons relaxed and the nuclei held, as in the main line of an X-ray photoelectron spectrum (XPS). It counts from the clean face's vacuum level, with the substrate's own lines held where they are on the clean face, as spectra are aligned in practice. A measured spectrum counts from the sample's Fermi level, and so lies several eV lower, so it's the distances between the lines here, the substrate's included, that compare with one. A shift is this line less the other, so that a positive one is a higher binding energy. Its initial-state part is the change in the depth of the shell's Kohn–Sham level without a hole, and its final-state part is the rest, which is negative where the hole is better screened. Satellites, multiplets and vibrations are left out.", "method": "Plane-wave PAW DFT in VASP 6.6.1, in r²SCAN, HSE06 and PBEsol, all on that one structure, with a cutoff of 450 eV, real-space projectors, Gaussian smearing of 0.05 eV, the Γ point, and the Coulomb kernel cut off across the vacuum. The PAW files are O, Si_GW, H and C. Each energy is the difference of two self-consistent total energies, with and without the hole (ΔSCF). The hole is spherical and has no spin, and the rest of the core is frozen. The runs have no spin. The electron leaves the slab. Our own classical correction turns the thin slab, with a hole in every cell, into a thick solid with one hole. It treats the hole as a charge in a layered dielectric (after Komsa and Pasquarello, Phys. Rev. Lett. 110, 095505, 2013), whose permittivity is the slab's own answer to a field in r²SCAN. With a hole the bands' fillings are held, with few or no empty bands, so VASP's warnings of too few bands and of their order are expected. The energy is minimised until a step gains under 3 meV, or for at most 16 steps (twice, if those still gain over 30), in PBEsol from the ground state's orbitals, and then in each other functional from the last one's. That aims at the state which grows out of the ground state, though where the hole pulls an empty level down, electrons can drift into it. Charges are Bader's, from critic2, and count the hole's own. They're only a rough guide to a shift, since a hole makes its atom's basin swell, and the border between two atoms of one element moves easily. So a species' gain of Bader electrons overstates what the hole draws from the slab, most of all where its atom is bonded to the surface. A bond here is a distance within about 0.4 Å of the sum of two covalent radii.", "scale": "The calculation gives only differences, so each functional is made to match one measured line of each element, which no shift depends on: O 1s at 539.9 eV in H2O gas (as given by Ozaki et al., 2016); C 1s at 290.84 eV in CH4 gas (as given by Wang and Chong, 2025); Si 2p3/2 at 107.1 eV in SiH4 gas (our estimate from the 107.3 eV that Ozaki et al., 2016 give for Si 2p, which we take for the doublet's centre).", "known_errors": "Our lab check was on OH, water and small molecules on oxides, half of them on TiO₂. r²SCAN missed 14 measured shifts between two lines of one element in one sample by 0.30 eV on average, or 11% of their mean size (HSE06 by 0.31 eV and PBEsol by 0.29 eV), and by 1.1 at most, and had the right sign in 14 of the 14 of 0.2 eV or more. It missed 4 distances between lines of unlike elements by 0.34 eV on average, or 0.16% (HSE06 by 0.26 eV and PBEsol by 0.53 eV), and by 0.5 at most. That met our own marks. It had no case like this one, with such a species on this sort of substrate, so these values' errors may be larger. On the molecules by which we chose the PAW files, r²SCAN's shifts differed on average from those of all-electron PySCF, whose whole core relaxes, by 0.03 eV for O (2%; 8 molecules; 0.05 eV in the final-state part alone), 0.05 eV for C (1%; 10 molecules; 0.03 eV in the final-state part alone) and 0.18 eV for Si (7%; 6 molecules; 0.11 eV in the final-state part alone). In tests on a few insulators and semiconductors, a line moved by 0.03 eV on average and 0.16 at most with the holes twice as far apart, at the same coverage (21 holes, in PBEsol); by 0.03 eV on average and 0.10 at most with a thicker slab (9 holes, in PBEsol); by 0.01 eV on average and 0.08 at most with a finer k-mesh (15 holes, in PBEsol); by 0.03 eV on average and 0.13 at most with a cutoff of 600 eV and exact projectors (9 holes, in r²SCAN). Between our thin slabs of one compound, the distance of the substrate's own lines from each other varies by up to about 0.4 eV (0.7 in SrTiO₃). No shift of a surface species from a free molecule was checked against measurements, and such a one also has the error of the face's vacuum level. The lines are for this coverage, and include the field of the species in the other cells. In three PBEsol tests outside metals, a quarter of the coverage moved a line by 0.14 to 0.37 eV, or 14 to 27% of the species' change to the vacuum level. A line also depends on its structure: bonds 0.02 Å shorter moved one molecule's Hf 4f by 0.22 eV.", "substrate": {"about": "Its own lines are of a hole on one atom near the clean slab's middle, which is only 7 Å under its outermost atoms, moved by their initial-state shifts to the mean of that element's atoms there.", "binding_energy_eV": {"Si 2p3/2": {"r²SCAN": 108.38, "HSE06": 108.42, "PBEsol": 108.13}, "O 1s": {"r²SCAN": 537.58, "HSE06": 537.54, "PBEsol": 537.54}}, "standard_deviation_of_those_atoms'_levels_in_r²SCAN_eV": {"Si": 0.18, "O": 0.16}, "electronic_permittivity_in_the_slab's_middle_in_r²SCAN": 2.3, "change_of_the_vacuum_level_from_the_clean_face's_in_r²SCAN_eV": 0.34}, "lines": [{"line": "O 1s", "atom": "O1", "which_is": "O in CH2O2, bonded to C, and to Si of the surface", "atoms_like_it_with_itself": 1, "bond_lengths_ang": {"C": [1.42], "surface Si": [1.64]}, "height_over_the_clean_face's_outermost_heavy_atom_ang": -0.4, "binding_energy_eV": {"r²SCAN": 536.65, "HSE06": 536.62, "PBEsol": 536.68}, "shifts": [{"from": "the substrate's own line", "eV": {"r²SCAN": -0.94, "HSE06": -0.92, "PBEsol": -0.86}, "initial-state_part_in_r²SCAN_eV": -0.99, "final-state_part_in_r²SCAN_eV": 0.05}, {"from": "free HCOOH's O bonded to C", "eV": {"HSE06": -2.25, "PBEsol": -2.28}, "initial-state_part_in_r²SCAN_eV": -0.76, "final-state_part_in_r²SCAN_eV": -1.47}], "in_r²SCAN": {"bader_charge_without_and_with_the_hole_e": [-1.4, -0.79], "species'_gain_of_bader_electrons_with_the_hole": 0.38, "correction_for_the_hole's_images_already_included_eV": 2.49}}, {"line": "C 1s", "atom": "C2", "which_is": "C in CH2O2, bonded to H and 2 O, and to C of the surface", "atoms_like_it_with_itself": 1, "bond_lengths_ang": {"H": [1.1], "O": [1.4, 1.42], "surface C": [1.51]}, "height_over_the_clean_face's_outermost_heavy_atom_ang": -0.6, "binding_energy_eV": {"r²SCAN": 292.65, "HSE06": 292.72, "PBEsol": 292.56}, "shifts": [{"from": "free HCOOH's C bonded to H and 2 O", "eV": {"r²SCAN": -3.08, "HSE06": -3.19, "PBEsol": -3.03}, "initial-state_part_in_r²SCAN_eV": -1.34, "final-state_part_in_r²SCAN_eV": -1.74}], "in_r²SCAN": {"bader_charge_without_and_with_the_hole_e": [1.08, -0.07], "species'_gain_of_bader_electrons_with_the_hole": 0.68, "correction_for_the_hole's_images_already_included_eV": 2.5}}, {"line": "O 1s", "atom": "O3", "which_is": "O in CH2O2, bonded to H and C", "atoms_like_it_with_itself": 1, "bond_lengths_ang": {"H": [0.97], "C": [1.4]}, "hydrogen_bonds": ["donated to O, 2.11 Å from the H"], "height_over_the_clean_face's_outermost_heavy_atom_ang": -0.6, "binding_energy_eV": {"r²SCAN": 537.4, "HSE06": 537.39, "PBEsol": 537.38}, "shifts": [{"from": "the substrate's own line", "eV": {"r²SCAN": -0.19, "HSE06": -0.16, "PBEsol": -0.16}, "initial-state_part_in_r²SCAN_eV": -0.79, "final-state_part_in_r²SCAN_eV": 0.6}, {"from": "free HCOOH's O bonded to H and C", "eV": {"r²SCAN": -3.36, "HSE06": -3.36, "PBEsol": -3.39}, "initial-state_part_in_r²SCAN_eV": -2.18, "final-state_part_in_r²SCAN_eV": -1.18}], "in_r²SCAN": {"bader_charge_without_and_with_the_hole_e": [-1.19, -0.73], "species'_gain_of_bader_electrons_with_the_hole": 0.33, "correction_for_the_hole's_images_already_included_eV": 2.48}}, {"line": "Si 2p3/2", "atom": "Si4", "which_is": "surface Si bonded to O and 2 C, and to O of the species", "atoms_like_it_with_itself": 1, "bond_lengths_ang": {"O": [1.65], "C": [1.84, 1.85], "species O": [1.64]}, "height_over_the_clean_face's_outermost_heavy_atom_ang": -1.2, "binding_energy_eV": {"r²SCAN": 106.27, "HSE06": 106.29, "PBEsol": 106.15}, "shifts": [{"from": "the substrate's own line", "eV": {"r²SCAN": -2.11, "HSE06": -2.13, "PBEsol": -1.98}, "initial-state_part_in_r²SCAN_eV": -1.95, "final-state_part_in_r²SCAN_eV": -0.16}], "in_r²SCAN": {"bader_charge_without_and_with_the_hole_e": [3.01, 2.61], "correction_for_the_hole's_images_already_included_eV": 2.45}}, {"line": "C 1s", "atom": "C5", "which_is": "surface C bonded to 3 H, and to C of the species", "atoms_like_it_with_itself": 1, "bond_lengths_ang": {"H": [1.09, 1.09, 1.09], "species C": [1.51]}, "height_over_the_clean_face's_outermost_heavy_atom_ang": 0.4, "binding_energy_eV": {"r²SCAN": 289.68, "HSE06": 289.69, "PBEsol": 289.65}, "in_r²SCAN": {"bader_charge_without_and_with_the_hole_e": [-0.01, -1.11], "correction_for_the_hole's_images_already_included_eV": 2.58}}], "agreement_of_the_functionals": {"shifts_whose_sign_they_agree_on": 6, "shifts_whose_sign_they_disagree_on": 0, "their_mean_span": "0.08 eV, or 4% of the shifts' mean size"}, "clean_face's_top_atoms'_binding_energies_in_r²SCAN_eV": ["C bonded to 3 H and Si, 0.3 Å deep: 289.12", "Si bonded to O and 3 C, 1.4 Å deep: 105.89", "O bonded to H and Si, 3.2 Å deep: 537.10", "O bonded to H and Si, 3.8 Å deep: 538.13", "O bonded to 2 Si, 4.9 Å deep: 537.47", "Si bonded to 4 O, 3.9 Å deep: 107.62", "Si bonded to 4 O, 4.1 Å deep: 108.18"], "structure": {"about": "In Å, with z along the outward normal. The atoms with lines are numbered, and the rest of the species and the slab's nearest atoms follow.", "cell_ang": [[12.048, 0.0, 0.0], [-0.184, 12.041, 0.0], [0.0, 0.0, 24.0]], "atoms": ["O1 0.00 0.00 0.00", "C2 1.22 0.68 -0.28", "O3 0.99 2.06 -0.21", "Si4 -0.60 -1.26 -0.87", "C5 2.26 0.33 0.74", "H 0.35 2.27 -0.91", "H 1.55 0.41 -1.30", "H 1.91 0.61 1.73", "H 2.46 -0.74 0.72", "H 3.19 0.87 0.53", "O -0.87 -0.77 -2.42", "C -2.20 -1.69 -0.06", "C 0.62 -2.64 -1.00", "O -0.26 1.75 -2.86", "H -2.87 -0.83 -0.07", "H -2.70 -2.51 -0.58", "H -2.04 -1.99 0.98", "H 0.22 -3.44 -1.63", "H 1.55 -2.30 -1.46", "H 0.87 -3.06 -0.02", "H 3.52 -1.32 -2.15", "H -2.05 3.57 -0.34", "H -1.81 3.59 -2.08", "H 0.78 4.90 0.11", "H 1.03 4.96 -1.63", "Si 0.79 2.39 -3.92", "Si -1.17 0.47 -3.38", "O 1.91 3.41 -3.38", "C -2.16 4.18 -1.23", "C 0.59 5.50 -0.78", "H 5.17 -1.15 0.54"]}, "run_times": ["the ground state of a slab in VASP, in PBEsol and then r²SCAN and then HSE06, with its answer to a field (142 atoms): 951 s on 16 vCPUs (AMD EPYC).", "a core hole of a slab in VASP, in PBEsol and then r²SCAN and then HSE06, 5 runs (142 atoms): 491 to 1,052 s each on 16 vCPUs (AMD EPYC, Intel Xeon)."]}